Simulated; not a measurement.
{"material": "amorphous Ti₀.₆Ca₀.₄O₁.₆ on monolayer MoS₂", "family": "amorphous insulators on monolayer channels", "design": {"channel": "MoS2", "host": "Ti", "guest": "Ca", "share": 0.4, "nitrogen": 0}, "what": "one periodic stack of amorphous Ti₀.₆Ca₀.₄O₁.₆ and monolayer MoS₂, with two interfaces", "formula": "Ca18Mo12Ti27H8O76S24", "method": "A stack is periodic, with one perfect trigonal prismatic sheet of 12 formula units between the two faces of a film of the insulator. The film was melted and quenched alone by the learned potential PET-MAD, with every mass set to 25 u, and four hydrogens on each face, which extra anions balance (two H₂O in an oxide). Restraints kept it within 21 Å, the anions apart, and each hydrogen on an anion near its face. That potential, with D3's dispersion, laid the sheet on the film and set the stack's height. Then r²SCAN+rVV10 relaxed its atoms for up to about eight steps at Γ, and r²SCAN at one other k-point lined up the sheet and the film's middle by the potentials at their atoms. The insulator's edges are medians over 6 cells of the glass alone, which PET-MAD quenched and r²SCAN relaxed. They are from PBE0 with 1/ε∞ of exact exchange, in one snapshot of PET-MAD's zero-point and 300 K vibrations. The sheet is cut from the 2H crystal, as r²SCAN+rVV10 relaxes that. Its edges are the free sheet's in HSE06, each moved as spin–orbit coupling moves r²SCAN's. The code is our DFT code, but for the crystal, the spin–orbit shifts and the glass's ε∞, which are VASP's.", "check_against_measurements": {"summary": "This method failed its check, against 20 barriers for holes by photoemission on MoS₂ and WS₂ of one or more layers. A change of insulator was 1.31 eV off (root mean square), where 0.5 was allowed and predicting no change gives 1.28. The values were 1.0 eV off, and the worst, one each of TiO₂ and ZnO, 2.5 eV. Three changes of channel on silica were 0.95 eV off, against 0.57. Six conduction edges by internal photoemission were from 0.4 eV too low to 1.4 eV too high. These figures are from before hydrogen was tethered to the anions in the melt. The channel's gap, which the barrier for electrons subtracts, is unchecked, as are the density, the permittivity and the bonds.", "properties": {}}, "caveats": ["The barriers rest on the dipoles of the film's faces, which the potential and the assumed amount of hydrogen set, and the standard errors leave that out. The potential feels no long-range field, and nothing keeps a film unpolarised. So a stack's barriers are for the film's middle, between faces whose own can differ by 2 eV. An insulator that is grown on a sheet may meet it quite differently, and its screening of the sheet's gap isn't included.", "A stack has a gap if r²SCAN gives it over 0.3 eV at its one k-point. The others are averaged in, and the mean is unsound if they are the majority.", "By our own rule, a cell is partly crystallised if its cations' strongest Bragg peak is over half a perfect crystal's. Glassy ones have 0.15 to 0.4 of it, and some lie between.", "The hybrid's gaps of these glasses can miss those of real films by about 2 eV either way. Silica's is 9.9 eV against a measured 8.9 (Afanas'ev and Stesmans, 2000).", "The quick quench leaves defects in some films, such as molecules of water, or silicon with under four anions."], "against_photoemission": "This very pair wasn't compared. In the check's TiO₂ on monolayer MoS₂, the barrier for holes is within 0.1 eV of one group's measured value. In the check's TiO₂ on multilayer MoS₂, the barrier for holes is 2.49 eV above one group's measured value. Those two groups' measurements conflict by about 2.5 eV, once the calculated change with thickness is allowed for. This design may miss by another amount.", "this_stack": {"electron_barrier_ev": 2.355, "hole_barrier_ev": 1.045, "r2scan_gap_at_one_k_point_ev": 1.68}, "mean_of_all_stacks": {"electron_barrier_ev": 2.148, "hole_barrier_ev": 1.252, "percent_with_a_gap": 100.0}, "partly_crystallised": false, "strongest_bragg_peak_of_the_cations": 0.231, "closest_pair_across_without_hydrogen": {"atoms": "S–O", "angstrom": 3.03}, "hydrogens_on_no_anion": 0, "oxygens_with_two_or_more_hydrogens": 2, "quench_ps": 15.0, "structure_from_learned_potential": {"lattice_angstrom": [[11.0, 0.0, 0.0], [-5.5, 9.526, 0.0], [0.0, 0.0, 24.526]], "sites_fractional": [["Mo", 0.1515, 0.67, 0.0601], ["S", 0.82, 0.3384, 0.9962], ["S", 0.8197, 0.3383, 0.1233], ["Mo", 0.3189, 0.0052, 0.0598], ["S", 0.9861, 0.6694, 0.996], ["S", 0.9856, 0.6709, 0.123], ["Mo", 0.1523, 0.1705, 0.0592], ["S", 0.8193, 0.8377, 0.9949], ["S", 0.8167, 0.839, 0.1194], ["Mo", 0.3182, 0.5035, 0.0597], ["S", 0.9873, 0.1729, 0.9955], ["S", 0.9854, 0.1703, 0.1224], ["Mo", 0.4855, 0.8375, 0.0597], ["S", 0.1524, 0.5044, 0.9965], ["S", 0.1522, 0.5041, 0.1234], ["Mo", 0.4856, 0.3376, 0.0593], ["S", 0.1536, 0.005, 0.9957], ["S", 0.1519, 0.0043, 0.1228], ["Mo", 0.651, 0.6695, 0.0582], ["S", 0.3191, 0.3379, 0.9961], ["S", 0.3187, 0.337, 0.1228], ["Mo", 0.8198, 0.0067, 0.0581], ["S", 0.4836, 0.6692, 0.9959], ["S", 0.4862, 0.6707, 0.1227], ["Mo", 0.6528, 0.1722, 0.0595], ["S", 0.3165, 0.8375, 0.9974], ["S", 0.3193, 0.8384, 0.1232], ["Mo", 0.8198, 0.5044, 0.0597], ["S", 0.4856, 0.1713, 0.9958], ["S", 0.4858, 0.1718, 0.1228], ["Mo", 0.9868, 0.8373, 0.0586], ["S", 0.6529, 0.5031, 0.9957], ["S", 0.6526, 0.5055, 0.1226], ["Mo", 0.986, 0.3377, 0.0597], ["S", 0.6526, 0.006, 0.9962], ["S", 0.6536, 0.0054, 0.1224], ["O", 0.293, 0.7876, 0.3485], ["Ti", 0.8748, 0.7199, 0.3844], ["O", 0.3025, 0.97, 0.6919], ["Ti", 0.6068, 0.0267, 0.452], ["Ti", 0.015, 0.5162, 0.5079], ["Ca", 0.7848, 0.0694, 0.7302], ["Ca", 0.2102, 0.9162, 0.7817], ["Ti", 0.5594, 0.994, 0.841], ["O", 0.3968, 0.9529, 0.4687], ["Ca", 0.4443, 0.2525, 0.8064], ["O", 0.3992, 0.6214, 0.4087], ["O", 0.4083, 0.3543, 0.4243], ["Ti", 0.867, 0.6724, 0.7392], ["O", 0.6824, 0.5887, 0.7707], ["O", 0.5743, 0.2786, 0.4783], ["O", 0.4473, 0.1443, 0.5721], ["Ti", 0.5103, 0.5291, 0.3989], ["O", 0.8406, 0.5275, 0.6913], ["O", 0.1531, 0.3888, 0.6646], ["O", 0.3609, 0.0278, 0.303], ["O", 0.4487, 0.855, 0.578], ["O", 0.8316, 0.3522, 0.526], ["Ti", 0.1088, 0.6051, 0.8254], ["O", 1.0, 0.6596, 0.781], ["O", 0.1673, 0.9615, 0.3898], ["Ti", 0.7459, 0.5373, 0.6232], ["O", 0.6199, 0.9151, 0.7879], ["O", 0.2181, 0.6592, 0.5061], ["Ca", 0.8436, 0.8615, 0.6458], ["O", 0.0343, 0.4122, 0.4559], ["O", 0.01, 0.8112, 0.6917], ["Ti", 0.0815, 0.0215, 0.4441], ["O", 0.7039, 0.5651, 0.3982], ["Ti", 0.7096, 0.2949, 0.7039], ["O", 0.9339, 0.1893, 0.8013], ["Ti", 0.3252, 0.5787, 0.7835], ["O", 0.619, 0.0792, 0.5309], ["O", 0.1367, 0.4717, 0.7726], ["O", 0.9054, 0.849, 0.4392], ["O", 0.6225, 0.7097, 0.8534], ["O", 0.8781, 0.3681, 0.3384], ["O", 0.2142, 0.7251, 0.6562], ["Ca", 0.9325, 0.1943, 0.502], ["O", 0.3971, 0.3921, 0.6587], ["O", 0.8212, 0.7974, 0.3344], ["O", 0.4987, 0.6675, 0.7361], ["Ti", 0.8606, 0.2812, 0.832], ["O", 0.5079, 0.8144, 0.2982], ["Ti", 0.1634, 0.8742, 0.6465], ["Ca", 0.4098, 0.1454, 0.4026], ["O", 0.9742, 0.1001, 0.6802], ["O", 0.4709, 0.846, 0.8917], ["O", 0.5435, 0.0279, 0.3804], ["Ti", 0.4912, 0.3875, 0.5004], ["O", 0.6643, 0.6136, 0.6635], ["Ca", 0.1857, 0.765, 0.4337], ["O", 0.782, 0.1585, 0.4323], ["O", 0.1991, 0.5187, 0.3152], ["O", 0.3729, 0.4254, 0.7722], ["O", 0.6036, 0.3035, 0.3553], ["O", 0.2161, 0.8533, 0.57], ["O", 0.2979, 0.7296, 0.7716], ["O", 0.4865, 0.5572, 0.3258], ["O", 0.0579, 0.526, 0.5862], ["Ti", 0.2802, 0.4127, 0.6106], ["Ti", 0.1796, 0.1325, 0.5515], ["Ti", 0.1928, 0.8712, 0.3227], ["O", 0.6791, 0.328, 0.6256], ["O", 0.8756, 0.2868, 0.6801], ["Ti", 0.3979, 0.977, 0.542], ["O", 0.2829, 0.5858, 0.8583], ["Ca", 0.4454, 0.862, 0.7008], ["Ti", 0.4974, 0.9754, 0.3116], ["O", 0.0106, 0.0291, 0.5182], ["Ca", 0.0483, 0.3322, 0.3712], ["O", 0.5556, 0.3413, 0.7242], ["O", 0.7697, 0.4697, 0.2625], ["O", 0.7718, 0.3141, 0.7768], ["Ti", 0.2338, 0.6797, 0.5841], ["O", 0.1746, 0.0458, 0.6152], ["O", 0.251, 0.1023, 0.4861], ["Ca", 0.4127, 0.1886, 0.658], ["O", 0.8356, 0.1158, 0.5871], ["Ca", 0.049, 0.5191, 0.6925], ["O", 0.1732, 0.7717, 0.8651], ["Ca", 0.7813, 0.3826, 0.4233], ["Ca", 0.1363, 0.2403, 0.7534], ["Ca", 0.7997, 0.9642, 0.3843], ["O", 0.5562, 0.5712, 0.4803], ["Ti", 0.6563, 0.9492, 0.5878], ["Ca", 0.4543, 0.6978, 0.501], ["Ca", 0.7913, 0.7058, 0.5128], ["O", 0.6284, 0.8803, 0.4516], ["O", 0.9487, 0.6146, 0.4721], ["O", 0.4404, 0.0424, 0.817], ["Ti", 0.3703, 0.6505, 0.3359], ["O", 0.0332, 0.1362, 0.4135], ["O", 0.1111, 0.7952, 0.261], ["O", 0.9803, 0.459, 0.8632], ["O", 0.2362, 0.1239, 0.7808], ["O", 0.8305, 0.8413, 0.7485], ["O", 0.6514, 0.1232, 0.2766], ["O", 0.646, 0.4604, 0.5523], ["O", 0.8799, 0.6931, 0.5942], ["O", 0.1111, 0.2622, 0.5752], ["O", 0.8759, 0.1078, 0.3039], ["O", 0.6955, 0.826, 0.5601], ["O", 0.3476, 0.3331, 0.5494], ["O", 0.6602, 0.916, 0.6592], ["Ca", 0.6881, 0.6202, 0.2741], ["Ti", 0.7126, 0.3107, 0.3024], ["Ti", 0.5166, 0.4879, 0.7184], ["O", 0.8886, 0.7964, 0.2306], ["O", 0.0154, 0.6913, 0.36], ["Ca", 0.0137, 0.5637, 0.2845], ["Ti", 0.6543, 0.274, 0.5503], ["O", 0.345, 0.5878, 0.5872], ["O", 0.5948, 0.1151, 0.7017], ["O", 0.7063, 0.1471, 0.8713], ["Ti", 0.9762, 0.2269, 0.6363], ["Ti", 0.6596, 0.7572, 0.7812], ["H", 0.9782, 0.801, 0.2437], ["H", 0.9012, 0.811, 0.1918], ["H", 0.7941, 0.1162, 0.2894], ["H", 0.894, 0.0553, 0.2769], ["H", 0.4801, 0.8648, 0.9304], ["H", 0.352, 0.6735, 0.8762], ["H", 0.5908, 0.7581, 0.8774], ["H", 0.2595, 0.8084, 0.8857]]}, "structure_after_r2scan": {"lattice_angstrom": [[11.0, 0.0, 0.0], [-5.5, 9.526, 0.0], [0.0, 0.0, 24.526]], "sites_fractional": [["Mo", 0.0952, 0.6786, 0.0669], ["S", 0.761, 0.345, 0.0032], ["S", 0.7613, 0.3453, 0.131], ["Mo", 0.2616, 0.0116, 0.0672], ["S", 0.9282, 0.678, 0.003], ["S", 0.9284, 0.6769, 0.1301], ["Mo", 0.0943, 0.1786, 0.067], ["S", 0.7605, 0.845, 0.0029], ["S", 0.7588, 0.8453, 0.1296], ["Mo", 0.2604, 0.5111, 0.0676], ["S", 0.928, 0.179, 0.0031], ["S", 0.9275, 0.1784, 0.1308], ["Mo", 0.4278, 0.8448, 0.0677], ["S", 0.0946, 0.5115, 0.0034], ["S", 0.0937, 0.5118, 0.1312], ["Mo", 0.4274, 0.345, 0.0675], ["S", 0.0948, 0.0116, 0.0033], ["S", 0.0952, 0.0123, 0.1303], ["Mo", 0.5936, 0.6779, 0.0668], ["S", 0.2612, 0.3453, 0.0036], ["S", 0.2603, 0.3444, 0.1311], ["Mo", 0.7612, 0.0125, 0.0668], ["S", 0.4263, 0.6768, 0.004], ["S", 0.4276, 0.6778, 0.1312], ["Mo", 0.5945, 0.1795, 0.0675], ["S", 0.2623, 0.8454, 0.0035], ["S", 0.2613, 0.845, 0.1311], ["Mo", 0.7614, 0.5114, 0.0669], ["S", 0.4278, 0.179, 0.0036], ["S", 0.4276, 0.1783, 0.1313], ["Mo", 0.9275, 0.8445, 0.0667], ["S", 0.594, 0.5111, 0.0035], ["S", 0.5953, 0.5125, 0.1311], ["Mo", 0.9274, 0.3451, 0.067], ["S", 0.5946, 0.0136, 0.0046], ["S", 0.5949, 0.0124, 0.1312], ["O", 0.3048, 0.7839, 0.3426], ["Ti", 0.8931, 0.7147, 0.3851], ["O", 0.3171, 0.9502, 0.6863], ["Ti", 0.6205, 0.0228, 0.4496], ["Ti", 0.0305, 0.5127, 0.5027], ["Ca", 0.8081, 0.0693, 0.7293], ["Ca", 0.2394, 0.916, 0.7762], ["Ti", 0.5787, 0.9909, 0.8402], ["O", 0.4135, 0.9486, 0.4691], ["Ca", 0.4782, 0.257, 0.801], ["O", 0.4159, 0.6213, 0.4056], ["O", 0.4248, 0.3529, 0.422], ["Ti", 0.8864, 0.6693, 0.7379], ["O", 0.7012, 0.5909, 0.7708], ["O", 0.5865, 0.2735, 0.4765], ["O", 0.467, 0.1406, 0.5756], ["Ti", 0.5278, 0.5288, 0.3977], ["O", 0.8589, 0.5255, 0.6907], ["O", 0.1709, 0.3889, 0.663], ["O", 0.3736, 0.0253, 0.299], ["O", 0.4696, 0.854, 0.5798], ["O", 0.8453, 0.3491, 0.5195], ["Ti", 0.1203, 0.5945, 0.8275], ["O", 0.0207, 0.6546, 0.778], ["O", 0.1844, 0.9586, 0.388], ["Ti", 0.768, 0.5347, 0.621], ["O", 0.6538, 0.9197, 0.7897], ["O", 0.2341, 0.6536, 0.5025], ["Ca", 0.8682, 0.8634, 0.6438], ["O", 0.0488, 0.41, 0.4497], ["O", 0.0263, 0.8067, 0.6905], ["Ti", 0.098, 0.0189, 0.4429], ["O", 0.72, 0.5605, 0.3973], ["Ti", 0.7242, 0.2886, 0.7], ["O", 0.9595, 0.1988, 0.7993], ["Ti", 0.3641, 0.5959, 0.789], ["O", 0.6362, 0.0767, 0.529], ["O", 0.1645, 0.4865, 0.7764], ["O", 0.9223, 0.8468, 0.4388], ["O", 0.5441, 0.6661, 0.8379], ["O", 0.8948, 0.3635, 0.3341], ["O", 0.2212, 0.7074, 0.6531], ["Ca", 0.9501, 0.1949, 0.4987], ["O", 0.4137, 0.3902, 0.6562], ["O", 0.8398, 0.7927, 0.3349], ["O", 0.5262, 0.6743, 0.7283], ["Ti", 0.8723, 0.2766, 0.8309], ["O", 0.5219, 0.8113, 0.2939], ["Ti", 0.174, 0.8589, 0.6424], ["Ca", 0.4255, 0.1438, 0.4003], ["O", 0.9959, 0.102, 0.6779], ["O", 0.4963, 0.8481, 0.8946], ["O", 0.5522, 0.0203, 0.3782], ["Ti", 0.5075, 0.3846, 0.4984], ["O", 0.6872, 0.614, 0.6609], ["Ca", 0.2076, 0.764, 0.4305], ["O", 0.7956, 0.1534, 0.4288], ["O", 0.2165, 0.5147, 0.3114], ["O", 0.395, 0.435, 0.7677], ["O", 0.6217, 0.2987, 0.3529], ["O", 0.2331, 0.8435, 0.5675], ["O", 0.3483, 0.7473, 0.7719], ["O", 0.506, 0.5568, 0.3237], ["O", 0.0712, 0.5125, 0.5804], ["Ti", 0.2962, 0.4095, 0.608], ["Ti", 0.1967, 0.128, 0.5498], ["Ti", 0.2053, 0.8707, 0.3197], ["O", 0.7145, 0.331, 0.6219], ["O", 0.8936, 0.2833, 0.6809], ["Ti", 0.4185, 0.9751, 0.5432], ["O", 0.2821, 0.5857, 0.8634], ["Ca", 0.4635, 0.8525, 0.6902], ["Ti", 0.5092, 0.9711, 0.3086], ["O", 0.0281, 0.0307, 0.5157], ["Ca", 0.0643, 0.3262, 0.3666], ["O", 0.5797, 0.3466, 0.7189], ["O", 0.787, 0.4708, 0.2605], ["O", 0.7779, 0.3012, 0.7759], ["Ti", 0.2445, 0.6673, 0.5805], ["O", 0.1829, 0.0317, 0.6124], ["O", 0.2682, 0.0987, 0.4844], ["Ca", 0.4049, 0.1731, 0.6662], ["O", 0.8557, 0.1192, 0.5841], ["Ca", 0.0656, 0.5134, 0.6964], ["O", 0.1878, 0.7746, 0.8614], ["Ca", 0.7974, 0.3768, 0.4203], ["Ca", 0.1652, 0.2507, 0.7487], ["Ca", 0.8163, 0.9594, 0.3839], ["O", 0.5725, 0.5697, 0.4784], ["Ti", 0.6788, 0.9493, 0.5855], ["Ca", 0.4708, 0.6962, 0.4982], ["Ca", 0.8072, 0.7005, 0.5114], ["O", 0.643, 0.877, 0.4493], ["O", 0.9654, 0.6148, 0.4687], ["O", 0.4602, 0.045, 0.8191], ["Ti", 0.3881, 0.647, 0.3321], ["O", 0.0497, 0.133, 0.4113], ["O", 0.11, 0.7959, 0.2596], ["O", 0.9823, 0.4532, 0.8638], ["O", 0.2825, 0.1345, 0.7591], ["O", 0.8469, 0.8421, 0.7451], ["O", 0.6634, 0.1193, 0.2735], ["O", 0.6623, 0.4572, 0.551], ["O", 0.9046, 0.6899, 0.5923], ["O", 0.1297, 0.2592, 0.5739], ["O", 0.8872, 0.0926, 0.3007], ["O", 0.7192, 0.8263, 0.5582], ["O", 0.3639, 0.3278, 0.5475], ["O", 0.6871, 0.9198, 0.6569], ["Ca", 0.7072, 0.623, 0.2739], ["Ti", 0.7292, 0.3075, 0.299], ["Ti", 0.5365, 0.4907, 0.7135], ["O", 0.9002, 0.8291, 0.2331], ["O", 0.0326, 0.6868, 0.3591], ["Ca", 0.0312, 0.5644, 0.2838], ["Ti", 0.6713, 0.271, 0.5486], ["O", 0.3622, 0.5834, 0.5828], ["O", 0.6064, 0.11, 0.6988], ["O", 0.7244, 0.1401, 0.8723], ["Ti", 0.9941, 0.2275, 0.6343], ["Ti", 0.6739, 0.7553, 0.7755], ["H", 0.9836, 0.8203, 0.246], ["H", 0.9196, 0.8501, 0.195], ["H", 0.808, 0.1023, 0.2853], ["H", 0.9011, 0.0309, 0.2764], ["H", 0.5045, 0.891, 0.9298], ["H", 0.345, 0.6639, 0.8866], ["H", 0.5419, 0.7327, 0.864], ["H", 0.2764, 0.8147, 0.8803]]}, "definitions": "The barrier for holes is the channel's valence edge less the insulator's, and that for electrons is the insulator's conduction edge less the channel's. By our own rule, the glass's valence edge passes over one filled level for every 20 anions, which in oxides usually puts it 0.2 to 0.7 eV under the highest, and with nitrogen can put it further. Its conduction edge passes over up to as many empty levels that are spread over fewer than ten atoms.", "run_times": ["r²SCAN and HSE06 on the channel in our DFT code, 2 runs (3 to 12 atoms): 8 to 30 s each on 16 vCPUs (AMD EPYC, Intel Xeon).", "melt, quench and vibrations of the glass with PET-MAD, 6 runs (104 atoms): 1,650 to 1,858 s each on 4 vCPUs (AMD EPYC).", "r²SCAN relaxation of the glass in our DFT code, 6 runs (104 atoms): 216 to 1,390 s each on 16 vCPUs (AMD EPYC, Intel Xeon).", "levels of the glass in our DFT code, once with HSE06 and twice with dielectric-dependent PBE0, 6 runs (104 atoms): 281 to 527 s each on 16 vCPUs (AMD EPYC, Intel Xeon).", "melt and quench of the film with PET-MAD, 16 runs (129 atoms): 1,978 to 2,831 s each on 4 vCPUs (AMD EPYC).", "relaxation of the sheet on the film with PET-MAD and D3, 16 runs (165 atoms): 422 to 698 s each on 4 vCPUs (AMD EPYC).", "r²SCAN+rVV10 relaxation of the stack in our DFT code, 15 runs (165 atoms): 76 to 164 s each on 16 vCPUs (AMD EPYC, Intel Xeon).", "r²SCAN+rVV10 relaxation of the stack in our DFT code, with no result as it stopped with an error, 2 runs: 243 to 334 s each on 16 vCPUs (AMD EPYC)."]}